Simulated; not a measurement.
{"material": "amorphous SiO₂/largely crystalline HfO₂ with an oxide layer of 50% Mg and 50% Sr", "family": "dipole layers between amorphous silica and largely crystalline hafnia", "design": {"dopant": "Mg", "codopant": "Sr", "share": 50}, "added_cations_1e14_per_cm2": {"Mg": 3.63, "Sr": 3.63}, "method": "Learned potentials made this structure. NEP89 quenched the two films, and PET-MAD relaxed them, and then, with every mass set to 25 u, melted the middle of the stack at 5000 K, held it at 3200 K for 4.5 ps, cooled it to 1400 K in 9 ps and then to 100 K, and relaxed it. r²SCAN at 500 eV (PAW, Γ point, dipole correction) then relaxed it for up to 12 steps, towards 0.12 eV/Å. Atoms tagged 0 stayed where the potentials put them, and those tagged 2 moved as one body. The undoped stacks' and crystalline oxides' values were calculated beforehand in the DFT code, with the same PAW files. A threshold shift is the vacuum step of a blank, which is the same stack with a layer of HfO₂, less this stack's.", "check_against_measurements": "This method missed its check: for six elements, differences between mean shifts were 0.32 V off, where 0.25 was allowed and predicting no change gives 0.44. That supports a large change's direction, and not its size. The other quantities are unchecked. Measured with Sr alone, in other stacks: the most negative of five caps of unknown dose (Kirsch et al., Applied Physics Letters, 2008), whose shifts were 0.25 to 0.6 V in size (Sivasubramani et al., VLSI Symposium 2007).", "limits": "There is no silicon channel, gate metal or fixed charge, and the layer was put at the interface by hand. The potentials have no explicit long-range electrostatics. PET-MAD's energies favour large dipoles more than r²SCAN's do, so it probably exaggerates differences between layers. The slab's free faces can set its gap. The melt's height is fixed by an assumed volume for each oxide, which the added thickness mostly repeats.", "note": "This is one small glass. Its step scatters from glass to glass by 0.6 to 1.2 V, depending on the layer, so only the mean of many is a prediction. A state's shares are as the DFT code divides it among the atoms, and another division would give other shares.", "zero_of_the_shifts": "The blank only adds HfO₂ to HfO₂, which should shift nothing, yet its vacuum step lies 0.26 ± 0.05 V from that of the stack with no layer, for an unknown cause. So the zero of these shifts is unsure by about that much, and those from the blank were mostly more negative than the measured ones.", "threshold_shift_of_all_cells_V": {"mean": -0.717, "standard_error": 0.08, "cells": 128, "mean_from_the_stack_with_no_layer": -0.452}, "r2SCAN": {"vacuum_step_hafnia_less_silica_eV": -1.547, "slab_gap_eV": 3.955, "highest_filled_state_shares": {"Si": 0.05, "O": 0.94, "Hf": 0.0, "Mg": 0.01, "Sr": 0.0}, "lowest_empty_state_shares": {"Si": 0.0, "O": 0.41, "Hf": 0.59, "Mg": 0.0, "Sr": 0.0}, "threshold_shift_V": 0.695, "largest_force_left_eV_per_angstrom": 0.095, "dopants": {"Mg": {"effective_coordination_number": 3.93, "oxygen_bond_angstrom": 1.998, "share_of_its_oxygens_on_Si": 0.56, "share_of_its_oxygens_on_Hf": 0.72}, "Sr": {"effective_coordination_number": 5.68, "oxygen_bond_angstrom": 2.576, "share_of_its_oxygens_on_Si": 0.32, "share_of_its_oxygens_on_Hf": 0.77}}, "Si_O_Si_bridges": 41, "oxygens_on_one_Si": 14, "O_O_bonds": 0}, "structure_from_the_learned_potentials": {"cell_angstrom": [10.5, 10.5, 29.0], "elements": "Si O Si O O O O O O Si O O O O Si Si O Si O Si O O O O Si O Si Si O O Si O O Si Si Si O O O Si O Si O O O Si Si Si Si O O O O O O O O O O O Si Si O O Si O O Si O O O O O O O Hf Hf O O Hf O O O Hf O O Hf O Hf O O Hf O Hf O O Hf Hf O O Hf O O Hf O O O O Hf Hf Hf O O O O O Hf O Hf O O O O O O O O Hf Hf O O O Hf Hf Hf O O O O O O Hf Hf O O O Mg O O Sr O Mg O Mg O Mg O Sr Sr Sr", "tags": "0001010000110101000111100111100111110110010100100001100100011101111000111121211111212121212121111122121121212222111221222221121112212212122212221111111111111111", "positions_angstrom": [[9.522, 5.212, 6.642], [1.116, 10.161, 7.852], [8.882, 2.516, 6.635], [1.382, 0.117, 12.049], [2.77, 6.05, 5.809], [8.643, 4.137, 13.743], [8.828, 3.955, 5.858], [6.67, 3.954, 9.208], [2.35, 8.626, 5.927], [1.227, 9.735, 6.262], [2.347, 8.247, 12.232], [8.696, 8.337, 15.63], [7.623, 1.512, 6.368], [4.218, 8.177, 10.35], [9.323, 7.994, 6.581], [3.291, 4.481, 9.381], [2.025, 3.406, 5.547], [4.542, 7.228, 9.092], [2.175, 1.933, 7.598], [2.694, 0.9, 11.392], [6.336, 9.76, 10.292], [0.566, 1.594, 9.658], [2.745, 2.261, 12.179], [5.944, 7.46, 8.274], [6.15, 8.318, 6.894], [3.962, 10.386, 11.906], [7.385, 7.423, 15.875], [9.988, 7.814, 9.678], [2.872, 0.589, 9.804], [8.635, 5.38, 8.009], [1.447, 2.0, 6.14], [8.604, 0.271, 11.166], [7.573, 6.027, 15.094], [5.616, 9.299, 14.043], [10.098, 3.49, 13.416], [0.254, 4.854, 10.662], [1.71, 0.561, 5.419], [4.182, 3.189, 9.737], [4.489, 10.144, 14.804], [3.375, 7.465, 6.378], [9.518, 6.581, 5.799], [7.915, 4.465, 15.151], [7.717, 8.217, 6.474], [4.252, 5.748, 9.746], [3.365, 7.484, 8.003], [2.111, 4.739, 6.523], [0.95, 9.061, 11.845], [8.258, 4.146, 8.984], [6.875, 0.624, 7.534], [3.033, 4.495, 7.818], [9.944, 7.774, 8.088], [6.864, 10.124, 13.334], [0.315, 4.443, 12.238], [5.924, 9.937, 6.986], [8.842, 2.826, 8.233], [0.642, 8.775, 10.287], [4.935, 7.755, 5.922], [0.576, 4.932, 7.021], [10.242, 9.147, 5.893], [10.357, 6.359, 10.319], [7.866, 9.842, 9.972], [5.742, 2.661, 9.681], [5.98, 1.523, 8.526], [8.551, 8.362, 10.113], [3.873, 8.724, 11.801], [9.35, 4.023, 10.26], [6.172, 8.224, 15.144], [1.67, 0.915, 8.75], [10.326, 1.927, 6.263], [8.086, 10.448, 8.379], [1.817, 4.582, 10.183], [0.821, 6.413, 15.025], [9.768, 2.018, 12.757], [8.492, 6.14, 19.946], [1.432, 4.669, 23.576], [7.834, 2.29, 17.042], [8.438, 6.114, 22.046], [3.322, 10.15, 18.585], [5.045, 5.977, 19.884], [10.122, 7.541, 19.293], [3.145, 7.356, 18.189], [1.6, 4.404, 17.777], [6.68, 2.279, 21.57], [9.275, 10.223, 16.558], [1.426, 2.226, 23.513], [9.009, 4.065, 16.318], [3.181, 3.522, 23.152], [10.137, 9.185, 17.966], [6.682, 3.528, 23.156], [5.465, 8.736, 19.363], [4.935, 9.92, 23.573], [3.184, 1.58, 18.995], [10.179, 7.521, 21.555], [3.146, 5.382, 18.707], [8.163, 8.611, 19.516], [5.205, 1.103, 19.919], [8.959, 0.237, 13.45], [2.948, 8.559, 19.704], [6.685, 10.248, 21.759], [8.438, 9.926, 23.57], [6.941, 10.171, 19.344], [3.185, 4.992, 21.761], [1.391, 1.341, 19.816], [6.72, 7.072, 19.39], [10.182, 10.248, 21.749], [5.877, 2.256, 17.714], [3.18, 2.271, 21.565], [9.645, 1.451, 17.585], [4.936, 0.863, 22.05], [10.185, 8.775, 23.139], [1.433, 0.86, 22.038], [10.174, 2.275, 21.559], [1.436, 6.17, 19.928], [3.856, 3.206, 14.641], [10.123, 6.323, 17.72], [8.434, 2.233, 23.522], [4.936, 6.111, 22.049], [7.795, 3.407, 18.804], [3.187, 8.774, 23.143], [6.696, 7.527, 21.564], [3.189, 7.52, 21.56], [3.187, 10.244, 21.752], [4.929, 4.672, 23.581], [7.343, 0.072, 17.428], [4.099, 3.532, 19.266], [1.435, 7.478, 23.508], [1.087, 8.949, 19.917], [0.376, 5.1, 16.365], [6.027, 3.006, 19.618], [8.445, 7.483, 23.521], [6.684, 4.999, 21.767], [6.842, 7.191, 17.373], [8.433, 0.867, 22.044], [1.434, 6.106, 22.042], [4.589, 3.338, 16.392], [4.928, 2.229, 23.526], [8.331, 1.12, 15.148], [4.94, 7.479, 23.519], [8.434, 4.677, 23.577], [10.184, 4.993, 21.756], [8.44, 0.813, 19.997], [6.69, 8.776, 23.149], [10.181, 3.523, 23.148], [1.436, 9.92, 23.563], [10.448, 10.171, 14.88], [4.949, 8.283, 12.916], [10.352, 0.177, 19.347], [10.166, 8.801, 12.793], [0.681, 3.516, 14.606], [10.167, 3.728, 19.471], [4.175, 5.12, 17.003], [5.961, 0.448, 11.696], [3.17, 2.0, 17.063], [9.571, 1.881, 10.679], [6.212, 2.207, 11.114], [10.426, 8.063, 14.625], [6.679, 3.534, 15.629], [4.617, 8.878, 16.946], [2.703, 4.476, 13.127], [2.449, 1.252, 14.663]]}, "structure_after_r2SCAN": {"cell_angstrom": [10.5, 10.5, 29.0], "elements": "Si O Si O O O O O O Si O O O O Si Si O Si O Si O O O O Si O Si Si O O Si O O Si Si Si O O O Si O Si O O O Si Si Si Si O O O O O O O O O O O Si Si O O Si O O Si O O O O O O O Hf Hf O O Hf O O O Hf O O Hf O Hf O O Hf O Hf O O Hf Hf O O Hf O O Hf O O O O Hf Hf Hf O O O O O Hf O Hf O O O O O O O O Hf Hf O O O Hf Hf Hf O O O O O O Hf Hf O O O Mg O O Sr O Mg O Mg O Mg O Sr Sr Sr", "tags": "0001010000110101000111100111100111110110010100100001100100011101111000111121211111212121212121111122121121212222111221222221121112212212122212221111111111111111", "positions_angstrom": [[9.522, 5.212, 6.642], [1.116, 10.161, 7.852], [8.882, 2.516, 6.635], [1.468, 0.06, 11.985], [2.77, 6.05, 5.809], [8.862, 3.998, 13.678], [8.828, 3.955, 5.858], [6.67, 3.954, 9.208], [2.35, 8.626, 5.927], [1.227, 9.735, 6.262], [2.491, 8.227, 12.237], [9.009, 8.255, 15.525], [7.623, 1.512, 6.368], [4.26, 8.21, 10.319], [9.323, 7.994, 6.581], [3.315, 4.479, 9.368], [2.025, 3.406, 5.547], [4.542, 7.228, 9.092], [2.175, 1.933, 7.598], [2.767, 0.877, 11.359], [6.39, 9.765, 10.32], [0.597, 1.613, 9.665], [2.815, 2.226, 12.16], [5.944, 7.46, 8.274], [6.15, 8.318, 6.894], [4.051, 10.394, 11.902], [7.705, 7.334, 15.755], [10.036, 7.796, 9.676], [2.906, 0.576, 9.769], [8.635, 5.38, 8.009], [1.447, 2.0, 6.14], [8.68, 0.265, 11.128], [7.906, 5.922, 15.014], [5.886, 9.211, 13.972], [10.32, 3.379, 13.342], [0.295, 4.831, 10.632], [1.71, 0.561, 5.419], [4.201, 3.189, 9.732], [4.787, 10.045, 14.781], [3.375, 7.465, 6.378], [9.518, 6.581, 5.799], [8.207, 4.357, 15.103], [7.717, 8.217, 6.474], [4.26, 5.754, 9.75], [3.365, 7.484, 8.003], [2.111, 4.739, 6.523], [1.092, 8.998, 11.787], [8.258, 4.146, 8.984], [6.875, 0.624, 7.534], [3.033, 4.495, 7.818], [9.944, 7.774, 8.088], [7.105, 10.063, 13.281], [0.449, 4.396, 12.188], [5.924, 9.937, 6.986], [8.842, 2.826, 8.233], [0.766, 8.696, 10.238], [4.935, 7.755, 5.922], [0.576, 4.932, 7.021], [10.242, 9.147, 5.893], [10.371, 6.334, 10.316], [7.911, 9.833, 9.966], [5.755, 2.658, 9.68], [5.98, 1.523, 8.526], [8.616, 8.366, 10.136], [4.005, 8.739, 11.79], [9.365, 4.017, 10.256], [6.478, 8.081, 14.993], [1.67, 0.915, 8.75], [10.326, 1.927, 6.263], [8.086, 10.448, 8.379], [1.844, 4.576, 10.134], [1.173, 6.307, 14.892], [9.98, 1.928, 12.674], [8.878, 5.985, 19.827], [1.826, 4.515, 23.459], [8.155, 2.144, 16.947], [8.832, 5.96, 21.929], [3.723, 10.032, 18.44], [5.469, 5.782, 19.771], [10.51, 7.408, 19.176], [3.516, 7.23, 18.168], [1.978, 4.315, 17.583], [7.075, 2.124, 21.453], [9.656, 10.116, 16.469], [1.82, 2.071, 23.397], [9.321, 3.961, 16.244], [3.575, 3.367, 23.036], [10.531, 9.061, 17.858], [7.076, 3.374, 23.04], [5.837, 8.586, 19.292], [5.33, 9.766, 23.456], [3.568, 1.448, 18.874], [10.573, 7.367, 21.438], [3.501, 5.251, 18.611], [8.538, 8.455, 19.39], [5.588, 0.971, 19.811], [9.219, 0.133, 13.362], [3.383, 8.495, 19.632], [7.08, 10.094, 21.643], [8.832, 9.772, 23.454], [7.318, 10.026, 19.251], [3.58, 4.838, 21.644], [1.794, 1.175, 19.711], [7.109, 6.924, 19.274], [10.576, 10.093, 21.632], [6.208, 2.146, 17.627], [3.574, 2.117, 21.448], [10.008, 1.341, 17.484], [5.33, 0.708, 21.934], [10.58, 8.621, 23.022], [1.827, 0.705, 21.921], [10.568, 2.121, 21.442], [1.762, 5.934, 19.811], [4.112, 3.171, 14.566], [10.477, 6.204, 17.595], [8.828, 2.079, 23.405], [5.33, 5.956, 21.932], [8.147, 3.251, 18.724], [3.581, 8.619, 23.026], [7.09, 7.372, 21.447], [3.583, 7.365, 21.443], [3.582, 10.09, 21.635], [5.324, 4.518, 23.464], [7.711, -0.048, 17.344], [4.432, 3.399, 19.153], [1.829, 7.324, 23.391], [1.5, 8.784, 19.813], [0.708, 4.985, 16.225], [6.38, 2.902, 19.522], [8.839, 7.328, 23.404], [7.079, 4.845, 21.65], [7.163, 7.114, 17.255], [8.827, 0.712, 21.927], [1.829, 5.952, 21.925], [4.91, 3.245, 16.29], [5.322, 2.074, 23.41], [8.65, 1.007, 15.077], [5.335, 7.325, 23.402], [8.829, 4.522, 23.461], [10.578, 4.839, 21.64], [8.83, 0.646, 19.884], [7.085, 8.622, 23.032], [10.575, 3.368, 23.032], [1.83, 9.766, 23.446], [10.796, 10.074, 14.787], [5.137, 8.269, 12.831], [10.739, 0.054, 19.232], [10.306, 8.711, 12.725], [0.926, 3.414, 14.512], [10.515, 3.672, 19.336], [4.567, 5.036, 16.923], [6.111, 0.472, 11.733], [3.507, 1.886, 16.954], [9.576, 1.895, 10.634], [6.244, 2.227, 11.114], [10.74, 7.96, 14.526], [6.976, 3.423, 15.565], [4.956, 8.682, 16.846], [2.908, 4.433, 13.057], [2.718, 1.172, 14.621]]}, "run_times": ["melt and quench of 2 cells with the learned potential PET-MAD, 64 runs (160 atoms): 1,977 to 6,755 s each on 4 vCPUs (AMD EPYC, Intel Xeon).", "r²SCAN relaxation, 128 runs (160 atoms): 87 to 1,146 s each on 16 vCPUs (AMD EPYC, Intel Xeon).", "HSE06 single point, 4 runs (160 atoms): 406 to 487 s each on 16 vCPUs (AMD EPYC)."]}